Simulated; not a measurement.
{"formula": "Ag2CuMnO4", "space_group": "P2/m", "property": "phonon spectrum", "method": {"name": "harmonic phonons by finite displacements in r²SCAN+U", "program": "The DFT code for the forces and phonopy 4.13 for the interpolation, with our own scripts for the force constants and sums", "known_error": "In our tests of r²SCAN on magnetic insulators, mostly with a U, the highest optical frequency at Γ, without any longitudinal shift, was typically 1% from the measured one and at worst 35% (17 crystals), and the entropy, which lacks the spins' part, up to 22% too low (4)."}, "notes": ["The force constants are from frozen waves at 12 distinct wavevectors, on a superlattice that is at least 10 Å across.", "The LO–TO splitting is from Born charges and ε∞ found by perturbation theory with PBEsol+U, on the crystal as relaxed in PBEsol+U, with a U of 7 eV on Cu and 3.9 eV on Mn, so the longitudinal modes and the highest frequency are less sure than the rest.", "The sums over the modes are given whether or not the crystal survives to each temperature, and leave out anharmonicity, thermal expansion and the spins' part.", "An instability between the calculated wavevectors could be missed, as could a weak one to a uniform strain.", "The Debye temperature is that of a Debye spectrum with the same mean frequency, and can lie far from the usual one, which rests on the sound waves.", "The dispersion's lines are in the reciprocal axes of the conventional cell, and run from Γ up to the wave that doubles the primitive cell. A point with * is interpolated, which is least sure for the lowest branches, and can make a real mode imaginary. At ζ = 0 the longitudinal modes have their shift for that direction.", "Wavevectors q are in the reciprocal axes of the conventional cell.", "The remaining notes are on the crystal's structure and ground state.", "r²SCAN binds monovalent Cu in oxides too weakly against divalent Cu and the metal, by about 0.1 eV for each Cu atom in our test against measurement. So it makes Cu₂O unstable against CuO and Cu, though the real one is stable.", "r²SCAN+U can choose the wrong magnetic order, or give one to a crystal that really has none."], "caution": "The crystal's structure or ground state is in some doubt; see the notes after the results.", "structure": {"cell": {"a": 5.434, "b": 2.9, "c": 6.46, "beta": 109.58}, "sites": [["Ag", "1a", 0, 0, 0], ["Ag", "1e", 0.5, 0.5, 0], ["Cu", "1f", 0, 0.5, 0.5], ["Mn", "1g", 0.5, 0, 0.5], ["O", "2m", 0.1261, 0, 0.353], ["O", "2n", 0.4552, 0.5, 0.6742]], "relaxed_in": "r²SCAN+U (U = 1.7 eV on Mn)", "starting_structure": "a calculated one from the Materials Project"}, "values": {"has_imaginary_modes": false, "highest_frequency_cm-1": 718, "optical_frequencies_at_gamma_cm-1": [69, 75, 82, 95, 121, 171, 183, 242, 272, 329, 348, 396, 464, 469, 473, 480, 492, 529, 535, 663, 689], "frequencies_at_zone_boundary_cm-1": {"q = (0, 0, 1/2)": [32, 33, 54, 57, 72, 98, 138, 142, 176, 192, 237, 273, 275, 359, 389, 461, 471, 479, 486, 486, 521, 549, 678, 718], "q = (1/2, 0, 0)": [44, 56, 59, 73, 81, 93, 125, 126, 168, 176, 230, 265, 327, 370, 394, 459, 473, 486, 487, 513, 533, 539, 664, 687], "q = (1/2, 0, 1/2)": [56, 68, 71, 81, 105, 111, 121, 130, 190, 193, 199, 274, 279, 379, 382, 454, 474, 486, 486, 505, 506, 551, 660, 714], "q = (1/2, 1/2, 0)": [66, 79, 130, 133, 136, 141, 169, 201, 220, 248, 261, 307, 318, 398, 422, 448, 468, 480, 506, 514, 523, 578, 614, 646], "q = (1/2, 1/2, 1/2)": [66, 79, 123, 126, 134, 144, 177, 203, 221, 244, 265, 320, 325, 370, 430, 435, 473, 490, 499, 518, 550, 564, 569, 683], "q = (0, 1/2, 0)": [66, 78, 112, 130, 132, 141, 173, 209, 249, 267, 277, 281, 302, 397, 414, 450, 454, 495, 502, 508, 522, 576, 614, 644], "q = (0, 1/2, 1/2)": [67, 81, 125, 129, 139, 150, 176, 210, 239, 254, 266, 286, 316, 378, 417, 430, 469, 499, 512, 517, 527, 567, 568, 683]}, "dispersion_cm-1": {"(ζ, 0, 0)": {"ζ = 0": [0, 0, 0, 69, 78, 82, 95, 121, 171, 183, 242, 280, 332, 348, 409, 464, 469, 473, 492, 516, 529, 559, 663, 689], "ζ = 1/8*": [14, 19, 36, 69, 84, 84, 94, 118, 173, 178, 245, 274, 331, 351, 406, 468, 468, 473, 491, 515, 530, 556, 663, 689], "ζ = 1/4*": [27, 36, 59, 67, 88, 93, 103, 119, 164, 176, 253, 261, 330, 359, 401, 465, 473, 476, 489, 514, 533, 548, 663, 688], "ζ = 3/8*": [38, 49, 63, 70, 82, 98, 107, 146, 148, 179, 241, 262, 328, 367, 396, 461, 473, 483, 488, 513, 535, 540, 664, 688], "ζ = 1/2": [44, 56, 59, 73, 81, 93, 125, 126, 168, 176, 230, 265, 327, 370, 394, 459, 473, 486, 487, 513, 533, 539, 664, 687]}, "(0, ζ, 0)": {"ζ = 0": [0, 0, 0, 70, 75, 82, 95, 121, 171, 184, 242, 272, 329, 348, 396, 464, 473, 480, 483, 529, 535, 573, 663, 689], "ζ = 1/8*": [21, 34, 68, 82, 84, 95, 125, 130, 169, 220, 249, 259, 317, 363, 400, 460, 471, 476, 491, 525, 528, 588, 652, 682], "ζ = 1/4": [51, 58, 88, 101, 106, 122, 142, 164, 208, 240, 270, 296, 299, 351, 425, 457, 457, 475, 503, 514, 516, 606, 631, 665], "ζ = 3/8*": [61, 81, 94, 122, 125, 149, 157, 189, 232, 261, 274, 293, 317, 376, 408, 456, 458, 482, 506, 508, 513, 597, 618, 649], "ζ = 1/2": [66, 78, 112, 130, 132, 141, 173, 209, 249, 267, 277, 281, 302, 397, 414, 450, 454, 495, 502, 508, 522, 576, 614, 644]}, "(0, 0, ζ)": {"ζ = 0": [0, 0, 0, 69, 75, 82, 95, 122, 171, 183, 242, 272, 330, 348, 399, 464, 469, 473, 482, 492, 529, 550, 688, 689], "ζ = 1/8*": [8, 9, 52, 70, 73, 79, 97, 125, 169, 182, 246, 269, 324, 350, 397, 467, 467, 474, 480, 491, 530, 548, 682, 698], "ζ = 1/4*": [17, 19, 67, 69, 74, 91, 104, 139, 163, 179, 256, 261, 308, 353, 394, 464, 473, 476, 476, 489, 530, 546, 679, 708], "ζ = 3/8*": [27, 28, 59, 62, 72, 97, 124, 152, 171, 177, 247, 267, 288, 357, 390, 462, 472, 478, 482, 487, 525, 547, 678, 715], "ζ = 1/2": [32, 33, 54, 57, 72, 98, 138, 142, 176, 192, 237, 273, 275, 359, 389, 461, 471, 479, 486, 486, 521, 549, 678, 718]}}, "density_of_states": {"bin_width_cm-1": 40, "percent_of_modes": [1, 9, 10, 10, 6, 5, 8, 6, 2, 4, 3, 10, 11, 5, 4, 2, 3, 3]}, "mean_frequency_cm-1": 323, "mean_frequency_by_element_cm-1": {"Ag": 120, "Cu": 208, "Mn": 328, "O": 452}, "debye_temperature_of_the_mean_frequency_K": 619, "widest_gap_cm-1": 0, "zero_point_energy_meV_per_atom": 60.0, "vibrational_free_energy_meV_per_atom": {"50 K": 60, "100 K": 57, "200 K": 46, "298 K": 26, "600 K": -71, "1000 K": -256}, "vibrational_entropy_J_per_K_mol_atoms": {"50 K": 2.3, "100 K": 6.8, "200 K": 15.5, "298 K": 22.7, "600 K": 38.0, "1000 K": 50.2}, "isochoric_heat_capacity_J_per_K_mol_atoms": {"50 K": 4.3, "100 K": 9.2, "200 K": 16.1, "298 K": 19.8, "600 K": 23.4, "1000 K": 24.4}, "isochoric_specific_heat_at_298_K_J_per_g_K": 0.397, "mean_on_site_force_constant_N_per_m": {"Ag": 136, "Cu": 202, "Mn": 416, "O": 212}, "rms_displacement_along_one_axis_at_298_K_Å": {"Ag": 0.098, "Cu": 0.08, "Mn": 0.067, "O": 0.083}, "rms_displacement_along_one_axis_at_0_K_Å": {"Ag": 0.041, "Cu": 0.04, "Mn": 0.036, "O": 0.054}, "rms_displacement_by_axis_at_298_K_Å": {"Ag": {"a": 0.118, "b": 0.095, "c": 0.077}, "Cu": {"a": 0.076, "b": 0.069, "c": 0.088}, "Mn": {"a": 0.071, "b": 0.061, "c": 0.065}, "O": {"a": 0.091, "b": 0.077, "c": 0.079}}}, "ground_state": {"method": "r²SCAN+U", "program": "dft", "energy_above_hull_meV_per_atom": 5, "magnetic_order": "antiferromagnetic", "kind_of_order_is_decided_in_this_method": false}, "notes_on_the_results": {"notes": ["The optical frequencies at Γ are without the shift of the longitudinal modes, which takes none above the highest.", "The zone's boundary is listed only where a wave doubles the cell. The softest mode there has 36% of its kinetic energy on O, 35% on Cu and 29% on Mn, and moves the atoms mostly along a.", "The spectrum has no gap wider than 6 cm⁻¹.", "The forces are those of its calculated antiferromagnetic order at 0 K.", "The remaining notes are on the crystal's structure and ground state.", "The crystal lies 5 meV per atom above another structure of this formula, one from our own calculations in space group C2/m.", "The magnetic order is undecided, since the lowest states are too close to rank with confidence.", "The gap depends on the order: in r²SCAN+U and on the same k-points, another state, with a net moment of 2.0 μB per formula unit, has no gap.", "The crystal has moments on Cu, which has no U, and in our tests on such compounds the gap in r²SCAN+U was typically a third of HSE06's."]}, "run_times": {"this_property": ["r²SCAN+U single point, 104 runs (spin-polarised): from 31 s (16 atoms, 288 k-points) to 9.1 min (64 atoms, 72 k-points) on 16 vCPUs (AMD EPYC), summing to 5.2 h.", "PBEsol+U single point, 4 runs (16 atoms, spin-polarised): from 9 s (30 k-points, light settings) to 16 s (48 k-points) on 4 vCPUs (AMD EPYC), summing to 49 s.", "PBEsol+U single point, 2 runs (16 atoms, spin-polarised): 13 s (192 k-points) and 16 s (240 k-points) on 16 vCPUs (AMD EPYC).", "PBEsol+U search for the lowest filling of the orbitals, 2 runs (16 atoms, 18 k-points, spin-polarised, light settings): 8 to 9 s each on 4 vCPUs (AMD EPYC).", "PBEsol+U relaxation (16 atoms, 96 k-points, spin-polarised, 6 steps): 19 s on 16 vCPUs (AMD EPYC).", "PBEsol+U single point with band energies, 2 runs (16 atoms, 192 k-points, spin-polarised): 18 s (bands at 21 k-points) and 30 s (bands at 211 k-points) on 16 vCPUs (AMD EPYC).", "PBEsol+U DFPT permittivity and Born charges with their ground state (16 atoms, 192 k-points, further k-points of its own for the field's response, spin-polarised): 1.9 min on 16 vCPUs (AMD EPYC).", "phonopy, phonon spectrum and thermal properties from given force constants (8 atoms): 2 s on 4 vCPUs (Intel Xeon).", "phonopy, phonon density of states from given force constants (8 atoms): 2 s on 4 vCPUs (AMD EPYC).", "phonopy, phonon dispersion from given force constants (8 atoms): 2 s on 4 vCPUs (AMD EPYC).", "Together these used 84 vCPU-hours."]}}